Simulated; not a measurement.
{"formula": "CaMg14VO16", "space_group": "Pmmm", "property": "orbital make-up of the electronic states", "method": {"name": "r²SCAN+U (U = 1 eV on V), with Löwdin's projections of the states", "program": "our DFT code", "known_error": "In our tests on eleven compounds of Cr to Ni, VASP's U, which acts on other orbitals than our DFT code's, gave the d states 1 to 9 points more of the valence edge, in one made the lowest empty state another band's, and moved the d states' centre up by up to 0.4 eV and the anion's p down by up to 0.6 in the five where those were compared, while another choice of orbitals often changes a share by 10 to 60% of itself."}, "notes": ["Our DFT code projects the states on free atoms' orbitals, made orthogonal by Löwdin's method, and our own script averages over energy, so counts and shares are approximate.", "A shell's centre is the mean energy of the middle 80% of its filled states, over all its element's atoms, and its marks are the means around their 10% and 90% points. Its count includes its share of the bonds, so a formally empty shell has one too.", "What a shell has below the lowest energy that is counted, as in the 2s bands of N, O and F, is left out, so its count can be short.", "Energies are from the valence-band top, and states are counted down to −12 eV. A shell may have gaps between its marks, so its centre is a mean and needn't be a level. Weight in a distant band can pull a mark far out, and the centre too.", "The U lowers the filled states of the shell that it acts on and raises the empty ones, so these figures depend on its size.", "The shares of the highest filled and the lowest empty state are means over any states that are degenerate with them. Those within 0.3 eV can differ, since a flatter band nearby can outweigh that state.", "The empty d shell of Ca is projected on for the shares, and not for the counts.", "The d shell of Ca is wide enough to take in part of the neighbours' states, so its weight in the filled states can be too high.", "The remaining notes are on the crystal's structure and ground state.", "In our tests on oxides, the gap in r²SCAN with a U missed measured ones by 0.5 eV on average, and was about as often too wide as too narrow.", "r²SCAN+U can choose the wrong magnetic order, or give one to a crystal that really has none."], "caution": "Some of these results are doubtful; see the notes after them.", "values": {"filled_shells": {"V 3d": {"electrons_per_atom": 3.6, "centre_eV": -1.18, "lower_mark_eV": -6.0, "upper_mark_eV": 0.0}, "O 2p": {"electrons_per_atom": 5.5, "centre_eV": -5.08, "lower_mark_eV": -6.9, "upper_mark_eV": -3.9}}, "shares_within_0.3_eV_of_the_valence_band_top_percent": {"V 3d": 86, "O 2p": 11, "Ca 3d": 1, "the rest": 2}, "shares_within_0.3_eV_of_the_conduction_band_bottom_percent": {"O 2p": 3, "the rest": 97}, "shares_of_the_highest_filled_state_percent": {"V 3d": 86, "O 2p": 13, "the rest": 1}, "shares_of_the_lowest_empty_state_percent": {"the rest": 99}}, "structure": {"cell": {"a": 4.274, "b": 8.497, "c": 8.538}, "sites": [["Ca", "1a", 0, 0, 0], ["Mg", "1e", 0, 0.5, 0], ["Mg", "1g", 0, 0.5, 0.5], ["Mg", "2o", 0.5, 0.2557, 0], ["Mg", "2p", 0.5, 0.2513, 0.5], ["Mg", "2s", 0.5, 0, 0.2545], ["Mg", "2t", 0.5, 0.5, 0.2508], ["Mg", "4u", 0, 0.2535, 0.2527], ["V", "1c", 0, 0, 0.5], ["O", "1b", 0.5, 0, 0], ["O", "1d", 0.5, 0, 0.5], ["O", "1f", 0.5, 0.5, 0], ["O", "1h", 0.5, 0.5, 0.5], ["O", "2m", 0, 0.2643, 0], ["O", "2n", 0, 0.256, 0.5], ["O", "2q", 0, 0, 0.2579], ["O", "2r", 0, 0.5, 0.2524], ["O", "4v", 0.5, 0.2498, 0.2505]], "relaxed_in": "r²SCAN+U (U = 1 eV on V)", "starting_structure": "a calculated one from the Materials Project"}, "ground_state": {"method": "r²SCAN+U", "program": "our DFT code", "energy_above_hull_meV_per_atom": 46, "magnetic_order": "antiferromagnetic"}, "notes_on_the_results": {"notes": ["The rest of the states lies in shells that aren't named, such as most elements' outer s, or in no orbital, as between the atoms. At the conduction-band bottom it is so large that the named shells are a poor description. Most metals' empty p shells aren't projected on, so their neighbours' counts and shares take in part of that weight.", "The remaining notes are on the crystal's structure and ground state.", "The lowest calculated mixture of competing phases rests on the fitted energy of V, with which that metal's compounds are usually off by 0.1 eV for each of its atoms, and seldom by over 0.3. Alloys and other metal-rich compounds of V are left out in r²SCAN+U, and one of them might lower the mixture."]}, "run_times": {"this_property": ["Our DFT code, r²SCAN+U single point with density of states, 2 runs (64 atoms, 48 k-points, 448-point k-mesh for the density of states, spin-polarised): 5.5 to 7.1 min each on 16 vCPUs (Intel Xeon).", "Of these, the runs added for the analysis of the shells (methods run: r²SCAN+U) used 88 vCPU-minutes.", "Of these, the runs added for the analysis of the band edges (methods run: r²SCAN+U) used 1.9 vCPU-hours.", "A calculation may also rest on runs that weren't added for it."]}}